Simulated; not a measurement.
{"series": "ZrO2 with 1 X on cation sites and 1 H on anion sites, in a cell of 32 formula units, stress-free", "what_changes": "the element X", "about": "These values are gathered from the members' own records, and the series may have further members that aren't given here. A pair of members is compared in the methods that have both. The methods disagree on it if two put it in opposite orders, each by more than any stated margin, and it's otherwise too close to tell if one is within that margin. Signs are counted likewise. A percentage is null where the mean size is within the margin. Agreement between methods doesn't show that they're right.", "quantities": [{"quantity": "the monoclinic (P2₁/c) phase's energy over the polar phase's, in meV per formula unit", "methods_and_checks": ["DFT, from structures that the learned potential PET-MAD proposed. Each semilocal functional has its own relaxations, and any other method is a single point on those of r²SCAN+rVV10. The nearest checks against measurements follow, for r²SCAN+rVV10. The tetragonal phase's energy over the monoclinic's at 0 K, against the heats of that change in hot HfO2 and ZrO2: 28% too high on 2 values (mark 30%); the change is 98% off. This missed our marks. Whether the dopants with which one lab found a high remanent polarisation (Y, La, Sr, Ba, Nd, Sm and Er) favour polar over monoclinic HfO2, at 6.25%, more than those with a low one (Al, Ga, In, Mg, Co and Ni): 42 of 42 pairs go the right way. This met our marks. The order within either group wasn't tested. Which way HfO2's phases move with more Y, Sr, Ba, Mg or Ce, against experiment: 5 of 6 go the right way. This met our marks. The wrong one is Mg's."], "members": [{"member": "Al", "r²SCAN+rVV10": -28.1, "r²SCAN": -45.9, "PBEsol": -46.8, "LDA": -33.3, "HSE06": -60.3}, {"member": "Sc", "r²SCAN+rVV10": -36.2, "r²SCAN": -52.4, "PBEsol": -54.3, "LDA": -41.3, "HSE06": -65.2}, {"member": "Y", "r²SCAN+rVV10": -31.0, "r²SCAN": -47.3, "PBEsol": -49.4, "LDA": -36.3, "HSE06": -60.1}, {"member": "La", "r²SCAN+rVV10": -21.2, "r²SCAN": -36.9, "PBEsol": -38.9, "LDA": -25.6, "HSE06": -48.3}], "agreement": {"margin": 2.0, "all methods": {"on_each_member's_sign": {"agree": 4, "disagree": 0}, "on_each_pair's_order": {"agree": 5, "disagree": 0, "too_close_to_tell": 1}}, "r²SCAN against r²SCAN+rVV10": {"on_each_member's_sign": {"agree": 4, "disagree": 0}, "on_each_pair's_order": {"agree": 5, "disagree": 0, "too_close_to_tell": 1}, "mean_difference": -16.5, "mean_absolute_difference_as_percent_of_the_mean_size": 56.7, "mean_absolute_difference_in_changes_between_members_as_percent_of_their_mean_size": 13.4}, "PBEsol against r²SCAN+rVV10": {"on_each_member's_sign": {"agree": 4, "disagree": 0}, "on_each_pair's_order": {"agree": 6, "disagree": 0}, "mean_difference": -18.2, "mean_absolute_difference_as_percent_of_the_mean_size": 62.6, "mean_absolute_difference_in_changes_between_members_as_percent_of_their_mean_size": 6.9}, "LDA against r²SCAN+rVV10": {"on_each_member's_sign": {"agree": 4, "disagree": 0}, "on_each_pair's_order": {"agree": 6, "disagree": 0}, "mean_difference": -5.0, "mean_absolute_difference_as_percent_of_the_mean_size": 17.2, "mean_absolute_difference_in_changes_between_members_as_percent_of_their_mean_size": 5.8}, "HSE06 against r²SCAN+rVV10": {"on_each_member's_sign": {"agree": 4, "disagree": 0}, "on_each_pair's_order": {"agree": 5, "disagree": 0, "too_close_to_tell": 1}, "mean_difference": -29.3, "mean_absolute_difference_as_percent_of_the_mean_size": 100.8, "mean_absolute_difference_in_changes_between_members_as_percent_of_their_mean_size": 32.2}}}, {"quantity": "the tetragonal (P4₂/nmc) phase's energy over the polar phase's, in meV per formula unit", "methods_and_checks": ["DFT, from structures that the learned potential PET-MAD proposed. Each semilocal functional has its own relaxations, and any other method is a single point on those of r²SCAN+rVV10. The nearest checks against measurements follow, for r²SCAN+rVV10. The tetragonal phase's energy over the monoclinic's at 0 K, against the heats of that change in hot HfO2 and ZrO2: 28% too high on 2 values (mark 30%); the change is 98% off. This missed our marks. Whether the dopants with which one lab found a high remanent polarisation (Y, La, Sr, Ba, Nd, Sm and Er) favour polar over monoclinic HfO2, at 6.25%, more than those with a low one (Al, Ga, In, Mg, Co and Ni): 42 of 42 pairs go the right way. This met our marks. The order within either group wasn't tested. Which way HfO2's phases move with more Y, Sr, Ba, Mg or Ce, against experiment: 5 of 6 go the right way. This met our marks. The wrong one is Mg's."], "members": [{"member": "Al", "r²SCAN+rVV10": 14.7, "r²SCAN": 18.2, "PBEsol": 15.2, "LDA": -1.9, "HSE06": 19.3}, {"member": "Sc", "r²SCAN+rVV10": 27.0, "r²SCAN": 31.0, "PBEsol": 25.9, "LDA": 9.8, "HSE06": 32.1}, {"member": "Y", "r²SCAN+rVV10": 24.5, "r²SCAN": 28.5, "PBEsol": 23.4, "LDA": 7.0, "HSE06": 29.8}, {"member": "La", "r²SCAN+rVV10": 31.5, "r²SCAN": 34.6, "PBEsol": 29.3, "LDA": 14.7, "HSE06": 35.6}], "agreement": {"margin": 2.0, "all methods": {"on_each_member's_sign": {"agree": 3, "disagree": 0, "too_close_to_tell": 1}, "on_each_pair's_order": {"agree": 6, "disagree": 0}}, "r²SCAN against r²SCAN+rVV10": {"on_each_member's_sign": {"agree": 4, "disagree": 0}, "on_each_pair's_order": {"agree": 6, "disagree": 0}, "mean_difference": 3.65, "mean_absolute_difference_as_percent_of_the_mean_size": 14.9, "mean_absolute_difference_in_changes_between_members_as_percent_of_their_mean_size": 6.0}, "PBEsol against r²SCAN+rVV10": {"on_each_member's_sign": {"agree": 4, "disagree": 0}, "on_each_pair's_order": {"agree": 6, "disagree": 0}, "mean_difference": -0.975, "mean_absolute_difference_as_percent_of_the_mean_size": 5.0, "mean_absolute_difference_in_changes_between_members_as_percent_of_their_mean_size": 15.3}, "LDA against r²SCAN+rVV10": {"on_each_member's_sign": {"agree": 3, "disagree": 0, "too_close_to_tell": 1}, "on_each_pair's_order": {"agree": 6, "disagree": 0}, "mean_difference": -17.0, "mean_absolute_difference_as_percent_of_the_mean_size": 69.7, "mean_absolute_difference_in_changes_between_members_as_percent_of_their_mean_size": 5.9}, "HSE06 against r²SCAN+rVV10": {"on_each_member's_sign": {"agree": 4, "disagree": 0}, "on_each_pair's_order": {"agree": 6, "disagree": 0}, "mean_difference": 4.78, "mean_absolute_difference_as_percent_of_the_mean_size": 19.5, "mean_absolute_difference_in_changes_between_members_as_percent_of_their_mean_size": 7.8}}}, {"quantity": "the polar phase's gap, in eV", "methods_and_checks": ["DFT, from structures that the learned potential PET-MAD proposed. Each semilocal functional has its own relaxations, and any other method is a single point on those of r²SCAN+rVV10. The gap counts a defect's level. The nearest checks against measurements follow. The HSE06 gap, against a film of Hf0.5Zr0.5O2: 6% too high on 1 value (mark 10%). This met our marks."], "members": [{"member": "Al", "r²SCAN+rVV10": 4.21, "r²SCAN": 4.21, "PBEsol": 3.7, "LDA": 3.72, "HSE06": 5.31}, {"member": "Sc", "r²SCAN+rVV10": 4.36, "r²SCAN": 4.37, "PBEsol": 3.84, "LDA": 3.85, "HSE06": 5.46}, {"member": "Y", "r²SCAN+rVV10": 4.37, "r²SCAN": 4.38, "PBEsol": 3.85, "LDA": 3.86, "HSE06": 5.48}, {"member": "La", "r²SCAN+rVV10": 4.31, "r²SCAN": 4.33, "PBEsol": 3.8, "LDA": 3.81, "HSE06": 5.42}], "agreement": {"margin": 0.03, "all methods": {"on_each_member's_sign": {"agree": 4, "disagree": 0}, "on_each_pair's_order": {"agree": 5, "disagree": 0, "too_close_to_tell": 1}}, "r²SCAN against r²SCAN+rVV10": {"on_each_member's_sign": {"agree": 4, "disagree": 0}, "on_each_pair's_order": {"agree": 5, "disagree": 0, "too_close_to_tell": 1}, "mean_difference": 0.01, "mean_absolute_difference_as_percent_of_the_mean_size": 0.2, "mean_absolute_difference_in_changes_between_members_as_percent_of_their_mean_size": 11.3}, "PBEsol against r²SCAN+rVV10": {"on_each_member's_sign": {"agree": 4, "disagree": 0}, "on_each_pair's_order": {"agree": 5, "disagree": 0, "too_close_to_tell": 1}, "mean_difference": -0.515, "mean_absolute_difference_as_percent_of_the_mean_size": 11.9, "mean_absolute_difference_in_changes_between_members_as_percent_of_their_mean_size": 7.5}, "LDA against r²SCAN+rVV10": {"on_each_member's_sign": {"agree": 4, "disagree": 0}, "on_each_pair's_order": {"agree": 5, "disagree": 0, "too_close_to_tell": 1}, "mean_difference": -0.502, "mean_absolute_difference_as_percent_of_the_mean_size": 11.7, "mean_absolute_difference_in_changes_between_members_as_percent_of_their_mean_size": 13.2}, "HSE06 against r²SCAN+rVV10": {"on_each_member's_sign": {"agree": 4, "disagree": 0}, "on_each_pair's_order": {"agree": 5, "disagree": 0, "too_close_to_tell": 1}, "mean_difference": 1.1, "mean_absolute_difference_as_percent_of_the_mean_size": 25.6, "mean_absolute_difference_in_changes_between_members_as_percent_of_their_mean_size": 7.5}}}, {"quantity": "the barrier to uniform reversal by the tetragonal structure, in meV per formula unit", "methods_and_checks": ["DFT, from structures that the learned potential PET-MAD proposed. Each semilocal functional has its own relaxations, and any other method is a single point on those of r²SCAN+rVV10. A barrier is its top over the starting state, so it leaves out the larger climb from any lower structure on the way. Barriers have no measured values. The nearest checks against measurements follow, for r²SCAN+rVV10. The steepest slope of a uniform reversal's energy against its polarisation, on the route where it's least, against the coercive fields along c of (111) HfO2 films with Ce, Y or Zr: 7.7 times as large on 5 values (mark 50%). This missed our marks. Films switch by nuclei and moving walls."], "members": [{"member": "Al", "r²SCAN+rVV10": 37.3, "r²SCAN": 34.9, "PBEsol": 37.6, "LDA": 37.0, "HSE06": 34.3}, {"member": "Sc", "r²SCAN+rVV10": 41.4, "r²SCAN": 40.5, "PBEsol": 40.5, "LDA": 37.4, "HSE06": 40.6}, {"member": "Y", "r²SCAN+rVV10": 40.0, "r²SCAN": 39.0, "PBEsol": 39.1, "LDA": 36.4, "HSE06": 39.1}, {"member": "La", "r²SCAN+rVV10": 44.3, "r²SCAN": 42.6, "PBEsol": 42.5, "LDA": 40.4, "HSE06": 42.4}], "agreement": {"margin": 2.0, "all methods": {"on_each_member's_sign": {"agree": 4, "disagree": 0}, "on_each_pair's_order": {"agree": 2, "disagree": 0, "too_close_to_tell": 4}}, "r²SCAN against r²SCAN+rVV10": {"on_each_member's_sign": {"agree": 4, "disagree": 0}, "on_each_pair's_order": {"agree": 5, "disagree": 0, "too_close_to_tell": 1}, "mean_difference": -1.5, "mean_absolute_difference_as_percent_of_the_mean_size": 3.7, "mean_absolute_difference_in_changes_between_members_as_percent_of_their_mean_size": 23.2}, "PBEsol against r²SCAN+rVV10": {"on_each_member's_sign": {"agree": 4, "disagree": 0}, "on_each_pair's_order": {"agree": 3, "disagree": 0, "too_close_to_tell": 3}, "mean_difference": -0.825, "mean_absolute_difference_as_percent_of_the_mean_size": 2.4, "mean_absolute_difference_in_changes_between_members_as_percent_of_their_mean_size": 28.1}, "LDA against r²SCAN+rVV10": {"on_each_member's_sign": {"agree": 4, "disagree": 0}, "on_each_pair's_order": {"agree": 3, "disagree": 0, "too_close_to_tell": 3}, "mean_difference": -2.95, "mean_absolute_difference_as_percent_of_the_mean_size": 7.2, "mean_absolute_difference_in_changes_between_members_as_percent_of_their_mean_size": 50.9}, "HSE06 against r²SCAN+rVV10": {"on_each_member's_sign": {"agree": 4, "disagree": 0}, "on_each_pair's_order": {"agree": 4, "disagree": 0, "too_close_to_tell": 2}, "mean_difference": -1.65, "mean_absolute_difference_as_percent_of_the_mean_size": 4.0, "mean_absolute_difference_in_changes_between_members_as_percent_of_their_mean_size": 33.9}}}, {"quantity": "the barrier to uniform reversal across the cation planes, in meV per formula unit", "methods_and_checks": ["DFT, from structures that the learned potential PET-MAD proposed. Each semilocal functional has its own relaxations, and any other method is a single point on those of r²SCAN+rVV10. A barrier is its top over the starting state, so it leaves out the larger climb from any lower structure on the way. Barriers have no measured values. The nearest checks against measurements follow, for r²SCAN+rVV10. The steepest slope of a uniform reversal's energy against its polarisation, on the route where it's least, against the coercive fields along c of (111) HfO2 films with Ce, Y or Zr: 7.7 times as large on 5 values (mark 50%). This missed our marks. Films switch by nuclei and moving walls."], "members": [{"member": "Al", "r²SCAN+rVV10": 129.4, "r²SCAN": 143.2, "PBEsol": 131.6, "LDA": 125.3, "HSE06": 162.8}, {"member": "Sc", "r²SCAN+rVV10": 126.1, "r²SCAN": 138.5, "PBEsol": 131.1, "LDA": 127.7, "HSE06": 159.1}, {"member": "Y", "r²SCAN+rVV10": 127.4, "r²SCAN": 140.1, "PBEsol": 132.8, "LDA": 129.4, "HSE06": 160.9}, {"member": "La", "r²SCAN+rVV10": 128.4, "r²SCAN": 140.6, "PBEsol": 133.4, "LDA": 130.8, "HSE06": 160.6}], "agreement": {"margin": 2.0, "all methods": {"on_each_member's_sign": {"agree": 4, "disagree": 0}, "on_each_pair's_order": {"agree": 0, "disagree": 3, "too_close_to_tell": 3}}, "r²SCAN against r²SCAN+rVV10": {"on_each_member's_sign": {"agree": 4, "disagree": 0}, "on_each_pair's_order": {"agree": 2, "disagree": 0, "too_close_to_tell": 4}, "mean_difference": 12.8, "mean_absolute_difference_as_percent_of_the_mean_size": 10.0, "mean_absolute_difference_in_changes_between_members_as_percent_of_their_mean_size": null}, "PBEsol against r²SCAN+rVV10": {"on_each_member's_sign": {"agree": 4, "disagree": 0}, "on_each_pair's_order": {"agree": 1, "disagree": 0, "too_close_to_tell": 5}, "mean_difference": 4.4, "mean_absolute_difference_as_percent_of_the_mean_size": 3.4, "mean_absolute_difference_in_changes_between_members_as_percent_of_their_mean_size": null}, "LDA against r²SCAN+rVV10": {"on_each_member's_sign": {"agree": 4, "disagree": 0}, "on_each_pair's_order": {"agree": 1, "disagree": 1, "too_close_to_tell": 4}, "mean_difference": 0.475, "mean_absolute_difference_as_percent_of_the_mean_size": 2.0, "mean_absolute_difference_in_changes_between_members_as_percent_of_their_mean_size": null}, "HSE06 against r²SCAN+rVV10": {"on_each_member's_sign": {"agree": 4, "disagree": 0}, "on_each_pair's_order": {"agree": 1, "disagree": 0, "too_close_to_tell": 5}, "mean_difference": 33.0, "mean_absolute_difference_as_percent_of_the_mean_size": 25.8, "mean_absolute_difference_in_changes_between_members_as_percent_of_their_mean_size": null}}}, {"quantity": "the barrier on the lowest free path found, in meV per formula unit", "methods_and_checks": ["DFT, from structures that the learned potential PET-MAD proposed. Each semilocal functional has its own relaxations, and any other method is a single point on those of r²SCAN+rVV10. A barrier is its top over the starting state, so it leaves out the larger climb from any lower structure on the way. On a free path the rows of atoms needn't reverse in step, so its barrier depends on the cell's size. The main method is r²SCAN+rVV10. The other methods have only the saddle that is highest in the main one. Barriers have no measured values. The nearest checks against measurements follow, for r²SCAN+rVV10. The steepest slope of a uniform reversal's energy against its polarisation, on the route where it's least, against the coercive fields along c of (111) HfO2 films with Ce, Y or Zr: 7.7 times as large on 5 values (mark 50%). This missed our marks. Films switch by nuclei and moving walls."], "members": [{"member": "Al", "r²SCAN+rVV10": 33.5, "r²SCAN": 31.4, "PBEsol": 33.4, "LDA": 31.4, "HSE06": 30.8}, {"member": "Sc", "note": "Its rows are in step at its top.", "r²SCAN+rVV10": 40.8, "r²SCAN": 40.0, "PBEsol": 40.0, "LDA": 36.3, "HSE06": 39.8}, {"member": "Y", "note": "Its rows are in step at its top.", "r²SCAN+rVV10": 38.4, "r²SCAN": 37.7, "PBEsol": 37.3, "LDA": 33.2, "HSE06": 37.6}, {"member": "La", "note": "Its rows are in step at its top.", "r²SCAN+rVV10": 42.4, "r²SCAN": 41.1, "PBEsol": 40.4, "LDA": 37.2, "HSE06": 40.5}], "agreement": {"margin": 2.0, "all methods": {"on_each_member's_sign": {"agree": 4, "disagree": 0}, "on_each_pair's_order": {"agree": 4, "disagree": 0, "too_close_to_tell": 2}}, "r²SCAN against r²SCAN+rVV10": {"on_each_member's_sign": {"agree": 4, "disagree": 0}, "on_each_pair's_order": {"agree": 5, "disagree": 0, "too_close_to_tell": 1}, "mean_difference": -1.22, "mean_absolute_difference_as_percent_of_the_mean_size": 3.2, "mean_absolute_difference_in_changes_between_members_as_percent_of_their_mean_size": 16.2}, "PBEsol against r²SCAN+rVV10": {"on_each_member's_sign": {"agree": 4, "disagree": 0}, "on_each_pair's_order": {"agree": 5, "disagree": 0, "too_close_to_tell": 1}, "mean_difference": -1.0, "mean_absolute_difference_as_percent_of_the_mean_size": 2.6, "mean_absolute_difference_in_changes_between_members_as_percent_of_their_mean_size": 20.6}, "LDA against r²SCAN+rVV10": {"on_each_member's_sign": {"agree": 4, "disagree": 0}, "on_each_pair's_order": {"agree": 4, "disagree": 0, "too_close_to_tell": 2}, "mean_difference": -4.25, "mean_absolute_difference_as_percent_of_the_mean_size": 11.0, "mean_absolute_difference_in_changes_between_members_as_percent_of_their_mean_size": 34.4}, "HSE06 against r²SCAN+rVV10": {"on_each_member's_sign": {"agree": 4, "disagree": 0}, "on_each_pair's_order": {"agree": 5, "disagree": 0, "too_close_to_tell": 1}, "mean_difference": -1.6, "mean_absolute_difference_as_percent_of_the_mean_size": 4.1, "mean_absolute_difference_in_changes_between_members_as_percent_of_their_mean_size": 22.7}}}, {"quantity": "the polarisation that reverses by the tetragonal structure, in μC/cm²", "methods_and_checks": ["DFT, from structures that the learned potential PET-MAD proposed. Each semilocal functional has its own relaxations, and any other method is a single point on those of r²SCAN+rVV10. The nearest checks against measurements follow, for r²SCAN+rVV10. The polarisation by the tetragonal route, against spontaneous ones inferred from Y-doped HfO2 films: 12% off on 3 values (mark 20%). This met our marks. That polarisation, against √3 times the remanent one of (111) HfO2 films with Ce, Y or Zr: 2.1 times as large on 5 values (mark 20%); the changes are 46% off; 2 of 2 go the right way. This missed our marks. A remanent value counts only the part of a film that is polar and switches."], "members": [{"member": "Al", "r²SCAN+rVV10": 51.0, "r²SCAN": 48.8, "PBEsol": 52.0, "LDA": 54.3}, {"member": "Sc", "r²SCAN+rVV10": 52.3, "r²SCAN": 50.5, "PBEsol": 53.1, "LDA": 55.0}, {"member": "Y", "r²SCAN+rVV10": 51.4, "r²SCAN": 49.5, "PBEsol": 52.2, "LDA": 54.1}, {"member": "La", "r²SCAN+rVV10": 50.9, "r²SCAN": 48.8, "PBEsol": 51.5, "LDA": 53.4}], "agreement": {"margin": 0.3, "all methods": {"on_each_member's_sign": {"agree": 4, "disagree": 0}, "on_each_pair's_order": {"agree": 4, "disagree": 0, "too_close_to_tell": 2}}, "r²SCAN against r²SCAN+rVV10": {"on_each_member's_sign": {"agree": 4, "disagree": 0}, "on_each_pair's_order": {"agree": 5, "disagree": 0, "too_close_to_tell": 1}, "mean_difference": -2.0, "mean_absolute_difference_as_percent_of_the_mean_size": 3.9, "mean_absolute_difference_in_changes_between_members_as_percent_of_their_mean_size": 30.4}, "PBEsol against r²SCAN+rVV10": {"on_each_member's_sign": {"agree": 4, "disagree": 0}, "on_each_pair's_order": {"agree": 4, "disagree": 0, "too_close_to_tell": 2}, "mean_difference": 0.8, "mean_absolute_difference_as_percent_of_the_mean_size": 1.6, "mean_absolute_difference_in_changes_between_members_as_percent_of_their_mean_size": 26.1}, "LDA against r²SCAN+rVV10": {"on_each_member's_sign": {"agree": 4, "disagree": 0}, "on_each_pair's_order": {"agree": 4, "disagree": 0, "too_close_to_tell": 2}, "mean_difference": 2.8, "mean_absolute_difference_as_percent_of_the_mean_size": 5.4, "mean_absolute_difference_in_changes_between_members_as_percent_of_their_mean_size": 52.2}}}, {"quantity": "the polarisation that reverses across the cation planes, in μC/cm²", "methods_and_checks": ["DFT, from structures that the learned potential PET-MAD proposed. Each semilocal functional has its own relaxations, and any other method is a single point on those of r²SCAN+rVV10. The nearest checks against measurements follow, for r²SCAN+rVV10. The polarisation by the tetragonal route, against spontaneous ones inferred from Y-doped HfO2 films: 12% off on 3 values (mark 20%). This met our marks. That polarisation, against √3 times the remanent one of (111) HfO2 films with Ce, Y or Zr: 2.1 times as large on 5 values (mark 20%); the changes are 46% off; 2 of 2 go the right way. This missed our marks. A remanent value counts only the part of a film that is polar and switches."], "members": [{"member": "Al", "r²SCAN+rVV10": 69.6, "r²SCAN": 71.3, "PBEsol": 69.1, "LDA": 68.6}, {"member": "Sc", "r²SCAN+rVV10": 65.9, "r²SCAN": 67.2, "PBEsol": 65.7, "LDA": 65.6}, {"member": "Y", "r²SCAN+rVV10": 66.1, "r²SCAN": 67.4, "PBEsol": 65.9, "LDA": 65.8}, {"member": "La", "r²SCAN+rVV10": 65.8, "r²SCAN": 67.4, "PBEsol": 65.9, "LDA": 65.8}], "agreement": {"margin": 0.3, "all methods": {"on_each_member's_sign": {"agree": 4, "disagree": 0}, "on_each_pair's_order": {"agree": 3, "disagree": 0, "too_close_to_tell": 3}}, "r²SCAN against r²SCAN+rVV10": {"on_each_member's_sign": {"agree": 4, "disagree": 0}, "on_each_pair's_order": {"agree": 3, "disagree": 0, "too_close_to_tell": 3}, "mean_difference": 1.48, "mean_absolute_difference_as_percent_of_the_mean_size": 2.2, "mean_absolute_difference_in_changes_between_members_as_percent_of_their_mean_size": 12.9}, "PBEsol against r²SCAN+rVV10": {"on_each_member's_sign": {"agree": 4, "disagree": 0}, "on_each_pair's_order": {"agree": 3, "disagree": 0, "too_close_to_tell": 3}, "mean_difference": -0.2, "mean_absolute_difference_as_percent_of_the_mean_size": 0.4, "mean_absolute_difference_in_changes_between_members_as_percent_of_their_mean_size": 15.5}, "LDA against r²SCAN+rVV10": {"on_each_member's_sign": {"agree": 4, "disagree": 0}, "on_each_pair's_order": {"agree": 3, "disagree": 0, "too_close_to_tell": 3}, "mean_difference": -0.4, "mean_absolute_difference_as_percent_of_the_mean_size": 0.6, "mean_absolute_difference_in_changes_between_members_as_percent_of_their_mean_size": 25.9}}}]}